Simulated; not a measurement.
{"formula": "NaLi2TiF8", "space_group": "P2/m", "property": "refractive index and optical absorption", "method": {"name": "r²SCAN by independent particles, moved to HSE06's gap, without excitons, local fields, phonons or spin–orbit coupling", "program": "dft", "known_error": "We have no test on magnets, and in our tests on 54 other crystals with direct gaps over 1.2 eV, it missed the refractive index measured below the gap by 3% on average."}, "notes": ["In a magnet one shift for all transitions is crude, and those within an ion's own shell, which colour many such crystals, are missing.", "The onsets share the error of HSE06's gap. We have no test on such magnets, and in our tests on 44 magnetic insulators of 3d metals HSE06 missed the measured gap by 0.7 eV on average.", "Coordinates of k are in the reciprocal axes of the conventional cell.", "The remaining notes are on the crystal's structure and ground state.", "Where the moments lie on non-metals, the gap in r²SCAN can be far narrower than a hybrid functional's.", "r²SCAN can choose the wrong magnetic order, or give one to a crystal that really has none."], "caution": "Some of these results are doubtful; see the notes after them.", "values": {"refractive_index_at_long_wavelengths": 1.5, "electronic_permittivity": 2.26, "refractive_index_at_589_nm": 1.52, "refractive_index_at_589_nm_by_polarisation": {"at 39° from c": 1.46, "along b": 1.48, "at 39° from a": 1.62}, "birefringence_at_long_wavelengths": 0.143, "birefringence_at_589_nm": 0.164, "abbe_number": 37, "onset_of_direct_absorption_at_1_per_μm_eV": 4.21, "onset_above_band_gap_eV": 0.09, "onset_of_direct_absorption_at_10_per_μm_eV": 5.59, "direct_absorption_at_589_nm_per_μm": 0, "efficiency_of_an_ideal_solar_cell_0.5_μm_thick_by_direct_absorption_percent": 0.0}, "structure": {"cell": {"a": 4.591, "b": 6.499, "c": 4.663, "beta": 90.1}, "sites": [["Na", "1a", 0, 0, 0], ["Li", "2l", 0.5, 0.2731, 0.5], ["Ti", "1b", 0, 0.5, 0], ["F", "2m", 0.3362, 0, 0.3698], ["F", "2n", 0.278, 0.5, 0.2958], ["F", "4o", 0.2057, 0.2908, 0.8133]], "relaxed_in": "r²SCAN", "starting_structure": "a calculated one from the Alexandria database"}, "ground_state": {"method": "r²SCAN", "program": "dft", "energy_above_hull_meV_per_atom": 42, "magnetic_order": "ferromagnetic", "kind_of_order_is_decided_in_this_method": false}, "notes_on_the_results": {"notes": ["Every transition is moved up by 1.99 eV, which makes the least direct gap 4.19 eV, as in HSE06. The band gap in HSE06 is 4.12 eV, and without phonons nothing is absorbed between the two.", "The transition across r²SCAN's least direct gap, at the zone-boundary point k = (0.5, 0, 0), is forbidden or nearly so: its Kane energy 2|p|²/m is under 0.01 eV. The first transition at that point whose mean Kane energy is 1 eV or more lies 1.55 eV higher.", "Some polarisation reaches 1 per μm at 4.19 eV, but from 4.31 to 4.60 eV none does, and only at 4.77 eV do they all. The first polarisation lies at 7° from a and the last at 41° from c, 42° apart. In between, the strongest absorption falls back to 0.15 per μm, at 4.43 eV.", "Up to 11 eV, the mean ε₂, smoothed by 0.1 eV, has peaks of 2.5 at 5.9 eV, 3.3 at 8.0 eV and 2.8 at 10.9 eV.", "A weaker band lies below the main absorption, and the onset at 1 per μm may be either's.", "The remaining notes are on the crystal's structure and ground state.", "The magnetic order is undecided, since the lowest states are too close to rank with confidence.", "The gap depends on the order: in r²SCAN and on the same k-points, another state, with opposed spins and no net moment, has a gap that is 0.08 eV wider."]}, "run_times": {"this_property": ["HSE06 single point with band energies (12 atoms, 60 k-points, bands at 6 k-points, spin-polarised): 27 s on 16 vCPUs (Intel Xeon).", "r²SCAN single point with independent-particle optics (12 atoms, 256 k-points, 80 bands, k·p interpolation between the k-points, spin-polarised): 30 s on 16 vCPUs (Intel Xeon).", "r²SCAN single point with independent-particle optics (12 atoms, 256 k-points, 1 k-point for the optics, 22 empty bands, spin-polarised): 27 s on 16 vCPUs (Intel Xeon).", "Together these used 22 vCPU-minutes."]}}